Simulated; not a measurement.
{"property": "capture of carriers at a defect's level", "host": "diamond", "formula": "C", "space_group": "Fd-3m", "defect": "Sn on a site of C next to Sn on a site of C", "symbol": "Sn_C–Sn_C", "level": "(0/-1)", "method": "Every value is calculated by DFT, and not measured, in our plane-wave PAW DFT code. Each is under its method's name: the screened hybrid HSE06; DD-r²SCAN, which is r²SCAN with a share of 1/ε∞ = 0.173 of unscreened exact exchange; the middle-range hybrid HISS; or plain r²SCAN, whose gap is too narrow. The cell has 216 sites, on r²SCAN's lattice, with a shifted 2×2×2 k-mesh and smooth cutoffs centred on 390 eV (HSE06, DD-r²SCAN, HISS and r²SCAN). Each charge's start came from a search of many sites, shapes and spins in r²SCAN and HSE06, on an earlier build. HSE06 relaxed those starts. To find two states that a downhill path joins, one charge's structure is then given the other charge and relaxed. Each method relaxed both states at those spins, and followed each along the line through the minima, with closed shells kept unpolarised. Lower electronic states were searched for at both minima's structures, and not at the other points. The points take a looser SCF tolerance than the default, which moved a test's energy by under 0.2 meV. Where the carrier leaves its orbital on the defect, the difference of the two curves is extended as a straight line. Levels have Kumagai and Oba's correction (Phys. Rev. B 89, 195205), and count from that method's own band edges. Cross-sections follow Alkauskas, Yan and Van de Walle (Phys. Rev. B 90, 075202), on each method's anharmonic curves. All take HSE06's electron–phonon coupling with the bands within 26 meV of the edge, uncorrected for the cell's charge, and a point charge's Sommerfeld factor at HSE06's harmonic mean mass. That analysis is by our own code. There is no spin–orbit coupling, dispersion term, vibrational entropy or narrowing of the gap by vibrations.", "lab_check": {"result": "This kind missed most of the marks that were set before it was compared with measurements. Only its levels passed. The figures are HSE06's, mostly for Si, Ge and GaN, and no gate oxide or silicon nitride was checked.", "levels": "Passed in HSE06 and DD-r²SCAN, and missed in the other two. 55 of 57 were found, and missed by 0.13 eV on average (10% of the gap), and by up to 0.67. DD-r²SCAN's missed by 0.13, HISS's by 0.18 and r²SCAN's by 0.28. Differences within a host missed by 0.14 eV, which is 90% of their mean size, though those over 0.2 eV had the right sign in 93% of pairs. The only three in oxides (Ga₂O₃ and ZnO) were all about 0.4 eV too shallow (34 to 71% of their depth). HSE06's gaps of GaN and AlN are 8% too narrow, and the other hybrids' 5 to 16% too wide. Oxides' gaps may be further off.", "relaxation_energies": "Missed. 20 were too large by 0.17 eV on average (53% of the measured mean), as an offset and not a factor, and the other hybrids' were larger still. In GaN about 0.07 eV of that comes from how the measured ones are defined. Changes within a host were good to 28%, and those over 0.1 eV had the right sign in 96% of pairs. Ten phonon energies were 37% too low, largely as they leave out the ions beyond the cell.", "light": "Missed. All 16 energies were too low, by 0.45 eV on average (17%; DD-r²SCAN's missed by 12% and HISS's by 11%) and by up to 1.3 in ZnO, though changes over 0.2 eV within a host all had the right sign. Ten widths in GaN were within 11% on average, but their order was unreliable.", "cross_sections": "Missed badly. 30 of 44 got a value. The 16 that release under three times their relaxation energy were off by a median factor of 10, and by up to 10⁵. The other 14 were off by a median factor of about 6,000, and by up to 10¹⁰ or more, nearly all too low, as were all 7 at attractive centres.", "barriers": "Missed. The cross-sections' own had a value for only 11, which missed by 0.02 eV on average, or as much as their size. Of the 16 classical barriers on the curves, 8 were under 0.1 eV, and the rest were 0.12 to 2.3 eV. So a high barrier or a small cross-section here doesn't show that the real capture is slow."}, "known_error": "A random sample, of 69 levels of 25 defects, was repeated in HSE06 in a cell about twice as large, at one k-point. In gaps over 2 eV the levels moved by 0.3% of the gap on average, the relaxation energies by 1.5% of their mean and the barriers by 5% of theirs. In narrower gaps those were 1.3%, 7% and 27%, the last mostly in a few cases. Cross-sections typically moved under twofold, but at worst by over 10⁵ (in Ge). By the later, fuller set of those repeats, about one in nine distances between the minima, and one in seven Huang–Rhys factors, moved by 10% or more. Searching 26 crossings in all coordinates changed their barriers by about 20% of their mean, and lowered 5 by over 0.1 eV. In a small cell, VASP's HSE06 repeated 172 sums of the two relaxation energies to 0.3% of their mean in the wider gaps, and to 0.5% in the narrower. In one more it ended in another electronic state, and was 55% higher. A barrier that rests on an extended curve is rough. Searching 61 defects again, with three times the random moves, found a lower state at 7 of their 183 stable charges (4%).", "definitions": "Q is the mass-weighted distance along the straight line from the higher charge's minimum (x = 0) to the lower's (x = 1). A charge's relaxation energy is its energy at the other's structure above its own minimum. Its phonon energy is from the cell's curvature along Q about that minimum, and its Huang–Rhys factor counts the phonons in its relaxation. A barrier on the curves is the least classical energy at which the two states meet, with the carrier at its band's edge. Tunnelling or a crossing off the line can make a real activation energy far lower, and a repulsive centre's field adds to it. Marcus's is (released − λ)²/4λ, for the mean relaxation energy λ, where the two are within twofold. A capture is inverted if it releases more than the final charge's relaxation energy. Light's energies are vertical ones, between the level and that band's edge. They're given where they lie in the gap and both charges keep the carrier on the defect, and don't show that it glows. A width is at half height, for a Gaussian. It takes one vibration along the line for all those in the cell, and so is narrower than they would give wherever soft and stiff ones both take part. A cross-section is for direct capture by many phonons alone, into one final structure, and is the coefficient over √(3kT/m), with the density-of-states mass. It leaves out capture through excited or hydrogen-like states, other vibrations, Auger capture and light, so a real one can be far larger. The carrier is taken to be in its band, though many oxides trap holes by themselves. A host's atom between the sites, with an empty site beside it, has sometimes just swung aside by about 1 Å, with its bonds whole. A small v is a vacancy.", "notes_with_values_in_HSE06_unless_they_name_another_method": ["Some of these results are doubtful; see the notes after them."], "band_gap_eV": {"HSE06": 5.29, "DD-r²SCAN": 5.59, "HISS": 6.02, "r²SCAN": 4.36}, "level_above_valence_band_eV": {"HSE06": 4.1, "DD-r²SCAN": 4.06, "HISS": 4.49, "r²SCAN": 3.36}, "distance_between_the_minima_u½Å": {"HSE06": 3.65, "DD-r²SCAN": 3.58, "HISS": 3.57, "r²SCAN": 3.78}, "longest_move_of_an_atom_Å": {"HSE06": 0.54, "DD-r²SCAN": 0.53, "HISS": 0.53, "r²SCAN": 0.54}, "states": [{"charge": 0, "net_spin_μB": 0, "structure_in_HSE06": "One Sn lies on a 4-fold site of C, with 4 C at 1.89 to 2.13 Å and 1 Sn at 2.41 Å. One Sn lies 0.94 Å from a 4-fold site of C, with 9 C at 1.82 to 2.50 Å and 1 Sn at 2.41 Å. Those two atoms are 2.41 Å apart. Of the host's other atoms, these have drawn apart: C–C from 1.54 to 2.65 Å.", "relaxation_energy_eV": {"HSE06": 1.51, "DD-r²SCAN": 1.44, "HISS": 1.78, "r²SCAN": 1.15}, "phonon_energy_meV": {"HSE06": 64, "DD-r²SCAN": 63, "HISS": 66, "r²SCAN": 60}, "Huang_Rhys_factor": {"HSE06": 24.0, "DD-r²SCAN": 23.0, "HISS": 27.0, "r²SCAN": 19.0}}, {"charge": -1, "net_spin_μB": 1, "structure_in_HSE06": "One Sn lies on a 4-fold site of C, with 5 C at 1.91 to 2.26 Å and 1 Sn at 2.44 Å. One Sn lies between the sites, with 9 C at 1.87 to 2.42 Å and 1 Sn at 2.44 Å. A 4-fold site of C is empty, 1.44 Å from the Sn and 1.03 Å from the Sn. Those two atoms are 2.44 Å apart. Of the host's other atoms, these have drawn apart: C–C from 1.54 to 2.59 Å and C–C from 1.54 to 2.38 Å.", "relaxation_is_a_rough_one_from_an_extended_curve_in": "r²SCAN", "relaxation_energy_eV": {"HSE06": 1.18, "DD-r²SCAN": 1.35, "HISS": 1.34, "r²SCAN": 2.25}, "phonon_energy_meV": {"HSE06": 42, "DD-r²SCAN": 44, "HISS": 46, "r²SCAN": 39}, "Huang_Rhys_factor": {"HSE06": 28.0, "DD-r²SCAN": 31.0, "HISS": 29.0, "r²SCAN": 58.0}}], "electron_capture": {"reaction": "Sn_C–Sn_C(0) + e⁻ → Sn_C–Sn_C(-1)", "centre": "neutral", "energy_released_eV": {"HSE06": 1.2, "DD-r²SCAN": 1.53, "HISS": 1.52, "r²SCAN": 0.99}, "barrier_rests_on_an_extended_curve_in": "HSE06, DD-r²SCAN, HISS and r²SCAN", "barrier_on_the_curves_eV": {"r²SCAN": "0.2 to 0.3, by where the extension begins"}, "Marcus's_barrier_eV": {"HSE06": 0.0, "DD-r²SCAN": 0.0, "HISS": 0.0, "r²SCAN": 0.07}, "emitted_light_eV": {"DD-r²SCAN": 0.17, "HISS": 0.18}, "absorbed_light_that_frees_the_carrier_eV": {"HSE06": 2.71, "DD-r²SCAN": 2.96, "HISS": 3.31, "r²SCAN": 2.14}, "no_cross_section": "No usable electron–phonon coupling was obtained."}, "hole_capture": {"reaction": "Sn_C–Sn_C(-1) + h⁺ → Sn_C–Sn_C(0)", "centre": "attractive", "energy_released_eV": {"HSE06": 4.1, "DD-r²SCAN": 4.06, "HISS": 4.49, "r²SCAN": 3.36}, "barrier_on_the_curves_eV": {"HSE06": "not found, as the level stops moving", "DD-r²SCAN": "not found, as the level stops moving", "HISS": "not found, as the level stops moving", "r²SCAN": "not found, as the level stops moving"}, "Marcus's_barrier_eV": {"HSE06": 1.4, "DD-r²SCAN": 1.27, "HISS": 1.38, "r²SCAN": 0.41}, "emitted_light_eV": {"HSE06": 2.59, "DD-r²SCAN": 2.62, "HISS": 2.71, "r²SCAN": 2.21}, "absorbed_light_that_frees_the_carrier_eV": {"HSE06": 5.28, "DD-r²SCAN": 5.41, "HISS": 5.84}, "no_cross_section": "No usable electron–phonon coupling was obtained."}, "agreement_between_methods": {"the_level_lies": {"in the gap's upper half": "HSE06, DD-r²SCAN, HISS and r²SCAN"}, "the_electron's_capture_is": {"inverted": "HSE06, DD-r²SCAN and HISS", "not inverted": "r²SCAN"}, "the_hole's_capture_is": {"inverted": "HSE06, DD-r²SCAN, HISS and r²SCAN"}, "range_of_λ_among_the_hybrids_as_percent_of_its_mean": 15}, "atoms_in_HSE06": {"orbital_that_takes_the_carrier": "By Löwdin's projections at x = 0.4 and one k-point, which can make like atoms differ, it has 30% on C7 (mostly p), 30% on C8 (mostly p) and 6% on Sn1 (mostly p), and 6% on the half of the atoms that is furthest from the defect.", "bonds_and_near_distances_that_change_most_Å_from_0_to_-1": ["C7–C8 1.598 → 2.385", "C7–Sn1 2.752 → 2.257", "C8–Sn2 2.175 → 2.015", "C8–C9 1.618 → 1.533", "C8–C10 1.604 → 1.521", "C9–Sn2 2.300 → 2.218"], "columns": "atom | place at x = 0, in Å from the defect's middle | move to x = 1, in Å | moments at x = 0 and 1, in μB", "nearest_atoms": ["Sn1 | 0.73 -0.62 0.73 | 0.01 0.07 -0.04 | 0.00 0.02", "Sn2 | -0.73 0.62 -0.73 | 0.11 0.13 -0.14 | 0.00 0.06", "C1 | -0.72 -1.20 -0.72 | -0.02 0.10 -0.01 | 0.00 0.02", "C2 | 1.92 -1.66 -0.31 | 0.00 -0.02 0.02 | 0.00 0.00", "C3 | -0.31 -1.66 1.92 | 0.02 0.02 -0.02 | 0.00 0.00", "C4 | -2.09 0.61 -2.09 | -0.04 -0.01 -0.01 | 0.00 0.02", "C5 | 1.81 0.55 1.81 | 0.04 -0.02 0.05 | 0.00 0.01", "C6 | -1.14 1.38 1.00 | 0.01 -0.02 -0.05 | 0.00 0.00", "C7 | 1.00 1.38 -1.14 | 0.27 -0.33 0.33 | 0.00 0.31", "C8 | -0.04 2.26 -1.98 | -0.26 0.08 -0.09 | 0.00 0.23", "C9 | -1.03 1.36 -2.89 | -0.10 0.03 -0.04 | 0.00 0.02", "C10 | -0.99 3.09 -0.99 | -0.08 0.03 -0.02 | 0.00 0.01"]}, "curves_in_HSE06": {"columns": "x | Q in u½Å | the cell's energy in eV above its own minimum, of Sn_C–Sn_C(0) | of Sn_C–Sn_C(-1). Brackets mark a point that the curve leaves out, as one charge's electrons are changing their state there or before it, and a dash one that wasn't obtained.", "points": ["-0.47 | -1.71 | 2.666 | (3.512)", "-0.37 | -1.36 | 1.452 | (2.377)", "-0.27 | -0.97 | 0.631 | (1.637)", "-0.19 | -0.68 | 0.276 | (1.339)", "0.00 | 0.00 | 0.000 | (1.185)", "0.20 | 0.73 | 0.184 | (1.375)", "0.40 | 1.46 | 0.567 | 0.978", "0.60 | 2.19 | 0.986 | 0.452", "0.80 | 2.92 | 1.316 | 0.114", "1.00 | 3.65 | 1.511 | 0.000", "1.22 | 4.46 | 1.750 | 0.138", "1.46 | 5.34 | 2.318 | 0.623", "1.67 | 6.10 | 3.242 | 1.483", "1.85 | 6.74 | 4.411 | 2.624"]}, "host_crystal": {"primitive_cell_Å": ["0.0000 1.7799 -1.7799", "-1.7799 -1.7799 0.0000", "0.0000 1.7799 1.7799"], "supercell_matrix": [[-3, 0, 3], [-3, 0, -3], [-3, -6, -3]], "nearest_image_Å": 10.7, "means_over_directions_in_r²SCAN": {"optical_permittivity": 5.78, "static_permittivity": 5.78}, "masses_of_one_band_and_valley_in_HSE06": {"electron": {"density_of_states": 0.48, "harmonic_mean": 0.37}, "hole": {"density_of_states": 0.61, "harmonic_mean": 0.33}}}, "notes_on_the_results": {"notes_with_values_in_HSE06_unless_they_name_another_method": ["This Sn_C–Sn_C(0) lies 0.83 eV above the lowest that was found at that charge, and so is metastable. The level between the two charges' lowest states is at 4.93 eV from the valence band's edge.", "At the other charge's structure Sn_C–Sn_C(0) has a lower electronic state than the one whose values are given: by 0.28 eV in HSE06 (net spin 0 μB), 0.41 eV in DD-r²SCAN (net spin 0 μB), 0.49 eV in HISS (net spin 0 μB) and 0.24 eV in r²SCAN (net spin 0 μB).", "In Sn_C–Sn_C(-1), Sn has left its site.", "Sn_C–Sn_C(-1) is never the lowest charge (a negative U), by at least 0.37 eV: 0 and -2 are equal at 4.57 eV from the valence band's edge.", "In the search for starts this pair at 0 and -1 lay above its separated parts at every Fermi level, so there it isn't bound, and would last only while they can't move.", "In HSE06, DD-r²SCAN, HISS and r²SCAN the level stops moving along the line before it reaches the valence band. An excited state, which an extended curve may follow, or other motions could still take it there, so this doesn't show that holes are captured slowly.", "In HSE06, DD-r²SCAN and r²SCAN the carrier moves to other atoms on the way to the valence band, and the curves follow it. Its first orbital might still reach the band.", "In HSE06, DD-r²SCAN and HISS the carrier changes its orbital on the defect between the minima. The curves keep to one orbital, so barriers beyond that change are less sure."]}, "run_times": ["HSE06 relaxation and search for lower electronic states in our DFT code, 4 runs (216 atoms): 20 to 38 s each on one H100.", "HSE06 in our DFT code: both charges' relaxations, the points of both curves, and the searches for lower electronic states (216 atoms): 208 s on one H100.", "HSE06 relaxation of the perfect supercell, and band edges in the primitive cell, in our DFT code (216 atoms): 9 s on one H200.", "HSE06 electron–phonon couplings with the band edges in our DFT code (216 atoms): 78 s on one H100.", "DD-r²SCAN in our DFT code: both charges' relaxations, the points of both curves, and the searches for lower electronic states (216 atoms): 255 s on one H100.", "DD-r²SCAN relaxation of the perfect supercell, and band edges in the primitive cell, in our DFT code (216 atoms): 15 s on one H200.", "HISS in our DFT code: both charges' relaxations, the points of both curves, and the searches for lower electronic states (216 atoms): 299 s on one H100.", "HISS relaxation of the perfect supercell, and band edges in the primitive cell, in our DFT code (216 atoms): 27 s on one H200.", "r²SCAN in our DFT code: both charges' relaxations, the points of both curves, and the searches for lower electronic states (216 atoms): 1,359 s on 32 vCPUs (AMD EPYC 9755).", "r²SCAN relaxation of the perfect supercell, and band edges in the primitive cell, in our DFT code (216 atoms): 27 s on 32 vCPUs (Intel Xeon)."]}